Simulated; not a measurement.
{"formula": "CsPbCl3", "space_group": "Pm-3m", "property": "the elastic constants, and the bulk, shear and Young's moduli", "method": {"name": "small strains, starting from the crystal as relaxed in vdW-DF3-opt2", "program": "VASP 6.6.1", "run_in": "vdW-DF3-opt2", "as_run": ["VASP strained the relaxed crystal, in vdW-DF3-opt2."], "in_general": "The cell is strained slightly along each independent direction, its atoms are relaxed, and the elastic constants are read from the stresses, in the ground state's own method and magnetic order. The moduli are Hill's means for a dense polycrystal at 0 K. They say how a perfect crystal gives at first, and nothing of when it yields or breaks. Our DFT code, VASP or ABINIT gives the forces and stresses, and our own scripts fit the constants to them. Outside our DFT code they also relax the atoms, and they correct VASP's stress for its cutoff."}, "notes": ["VASP strained the relaxed crystal, in vdW-DF3-opt2."], "caution": "Some of these results are doubtful; see the notes after them.", "structure": {"cell": {"a": 5.636}, "sites": [["Cs", "1a", 0, 0, 0], ["Pb", "1b", 0.5, 0.5, 0.5], ["Cl", "3c", 0, 0.5, 0.5]], "relaxed_in": "vdW-DF3-opt2", "starting_structure": "a calculated one from the Materials Project"}, "values": {"bulk_modulus_in_GPa": 25, "shear_modulus_in_GPa": 10, "Young's_modulus_in_GPa": 28}, "notes_on_the_results": {"notes": ["Elastic constants in GPa (atoms relaxed under strains of about 1%): C₁₁ = 60.2, C₁₂ = 7.9, C₄₄ = 5.0.", "A polycrystal, by Hill's mean: bulk modulus 25.4 GPa, shear modulus 10.4 GPa, Young's modulus 27.6 GPa, Poisson's ratio 0.32. The crystal is so anisotropic that the mean is only a rough guide, since Reuss's and Voigt's bounds put the shear modulus between 7.4 and 13.5 GPa."]}, "run_times": {"this_calculation": ["The learned potential PET-OMat, finite-difference Hessian to precondition DFT's relaxation, 2 runs (5 atoms): 1 s each on 4 vCPUs (AMD EPYC).", "VASP, vdW-DF3-opt2 relaxation in a fixed cell for the elastic constants, 2 runs (5 atoms, 5×5×5 k-mesh, 1 step): 34 to 41 s each on 16 vCPUs (AMD EPYC).", "Together these used 20 vCPU-minutes."]}}